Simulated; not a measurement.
{"formula": "NaAg2PtBr8", "space_group": "P2/m", "property": "orbital make-up of the electronic states", "method": {"name": "r²SCAN+rVV10, with Löwdin's projections of the states", "program": "our DFT code", "known_error": "In our tests on 61 crystals, our DFT code and VASP agreed within 0.05 eV on a centre and 1 point on a share nine times in ten, but another choice of orbitals often changes a share by 10 to 60% of itself, and typically moves a centre by 0.1 eV, or by 0.3 for an early metal's d and 0.7 for a metal's p."}, "notes": ["Our DFT code projects the states on free atoms' orbitals, made orthogonal by Löwdin's method, and our own script averages over energy, so counts and shares are approximate.", "A shell's centre is the mean energy of the middle 80% of its filled states, over all its element's atoms, and its marks are the means around their 10% and 90% points. Its count includes its share of the bonds, so a formally empty shell has one too.", "Energies are from the Fermi level, and states are counted down to −12 eV, or −17 for Br 4p. A shell may have gaps between its marks, so its centre is a mean and needn't be a level. Weight in a distant band can pull a mark far out, and the centre too.", "Densities of states are of both spins, and are converged to about 5%, except beside narrow peaks and in dips. Those at the Fermi level are averaged over about 0.1 eV, so beside a steep edge they take in its tail.", "The rest of the states lies in shells that aren't named, such as most elements' outer s, or in no orbital, as between the atoms. Most metals' empty p shells aren't projected on, so their neighbours' counts and shares take in part of that weight.", "These states are calculated without spin–orbit coupling, which would split Br 4p and Pt 5d."], "caution": "The crystal's structure or ground state is in some doubt; see the notes after the results.", "structure": {"cell": {"a": 6.798, "b": 7.989, "c": 6.463, "beta": 113.44}, "sites": [["Na", "1a", 0, 0, 0], ["Ag", "2j", 0.5, 0.2274, 0], ["Pt", "1b", 0, 0.5, 0], ["Br", "2m", 0.2469, 0, 0.7183], ["Br", "2n", 0.2258, 0.5, 0.7784], ["Br", "4o", 0.2355, 0.2847, 0.2579]], "relaxed_in": "r²SCAN+rVV10", "starting_structure": "a calculated one from the Alexandria database"}, "values": {"filled_shells": {"Ag 4d": {"electrons_per_atom": 9.8, "centre_eV": -2.77, "lower_mark_eV": -3.9, "upper_mark_eV": -0.9}, "Pt 5d": {"electrons_per_atom": 8.3, "centre_eV": -4.12, "lower_mark_eV": -5.4, "upper_mark_eV": -1.4}, "Br 4p": {"electrons_per_atom": 5.3, "centre_eV": -2.44, "lower_mark_eV": -4.8, "upper_mark_eV": -0.7}}, "states_at_the_fermi_level_per_eV_per_atom": 0.37, "mean_states_per_eV_per_atom_in_ranges_from_the_fermi_level": {"−1.5 to 0 eV": 0.95, "−0.3 to 0 eV": 0.71, "0 to 0.3 eV": 0.28, "0 to 1.5 eV": 0.24}, "shares_at_the_fermi_level_percent": {"Br 4p": 69, "Ag 4d": 28, "Pt 5d": 2, "the rest": 1}, "states_at_the_fermi_level_per_eV_per_atom_of_its_element": {"Ag 4d": 0.62, "Pt 5d": 0.071, "Br 4p": 0.38}}, "ground_state": {"method": "r²SCAN+rVV10", "program": "our DFT code", "energy_above_hull_meV_per_atom": 21, "magnetic_order": "none"}, "notes_on_the_results": {"notes": ["Within 1.5 eV of the Fermi level the density of states, per eV and atom and averaged over about 0.1 eV, is highest (1.52) at −1.35 eV. Unaveraged, it is under 0.002, as in a gap or a very light band, from about +0.28 to +1.03 eV.", "The remaining notes are on the crystal's structure and ground state.", "The ground state's Fermi level lies about 0.3 eV below a gap of about 0.8 eV, with 1 hole between them for every 12 atoms.", "In our runs, under 1% of the halogen-rich crystals that began from a measured structure were metals without moments. So the real crystal may distort, split its valences or take moments, and have a gap, though HSE06 seldom opened one in such a metal's own structure."]}, "run_times": {"this_property": ["Our DFT code, r²SCAN+rVV10 single point with density of states (12 atoms, 180 k-points, 1,089-point k-mesh for the density of states): 55 s on 16 vCPUs (Intel Xeon)."]}}